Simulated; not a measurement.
{"formula": "RbAsCl6", "space_group": "F-43m", "property": "effective masses", "method": {"name": "r²SCAN+rVV10 without spin–orbit coupling or phonons, as the bare bands' conductivity masses, averaged over each edge's carriers at 300 K", "program": "The DFT code and BoltzTraP2 26.3.1"}, "notes": ["The distance to the next band is the least at one k-point, among the states within 0.1 eV of the edge.", "Spin–orbit coupling splits a degenerate valence top, and in our tests on nine cubic crystals made the holes' density-of-states mass 1.8 times lighter."], "caution": "Some of these results are doubtful; see the notes after them.", "structure": {"cell": {"a": 9.745}, "sites": [["Rb", "4a", 0, 0, 0], ["As", "4c", 0.25, 0.25, 0.25], ["Cl", "24g", 0.0177, 0.25, 0.25]], "relaxed_in": "r²SCAN+rVV10", "starting_structure": "a calculated one, made by putting other elements into a structure from the Materials Project or the Crystallography Open Database and relaxing it with the learned potential PET-OMat"}, "values": {"electron_mass_mₑ": 0.53, "electron_density_of_states_mass_mₑ": 0.51, "effective_density_of_conduction_states_at_300_K_per_cm3": 9.1e+18, "conduction_bottom_at": "Γ", "distance_to_the_next_conduction_band_eV": 4.66, "hole_mass_mₑ": 2.2, "hole_density_of_states_mass_mₑ": 8.9, "effective_density_of_valence_states_at_300_K_per_cm3": 6.7e+20, "valence_top_at": "Γ", "distance_to_the_next_valence_band_eV": 0.0}, "ground_state": {"method": "r²SCAN+rVV10", "program": "dft", "energy_above_hull_meV_per_atom": 23, "magnetic_order": "none"}, "notes_on_the_results": {"notes": ["Three bands meet at the valence top, to within 5 meV.", "The gap of these bands, 0.90 eV, is well under HSE06's with spin–orbit coupling, 1.83, so their edges may be other states than the real ones, or have other shapes.", "The remaining notes are on the crystal's structure and ground state.", "The crystal lies 23 meV per atom above another structure of this formula, one built by analogy with a form of CsAsCl₆, in space group C2/c.", "At its size, the gap in r²SCAN+rVV10 is typically 20 to 40% too narrow, by our tests, and can be under half the real one."], "on_the_method": {"known_error": "These bands' gap is far from HSE06's, which our tests don't cover, and a light band's mass can then be off by a factor of two or more."}}, "run_times": {"this_property": ["r²SCAN+rVV10 single point with band energies, 2 runs (8 atoms, 5×5×5 k-mesh): 7 s (bands at 2 k-points) and 9 s (bands at 16 k-points) on 4 vCPUs (Intel Xeon).", "r²SCAN+rVV10 single point with band energies, 4 runs (8 atoms, 5×5×5 k-mesh): from 9 s (bands at 123 k-points) to 20 s (bands at 320 k-points) on 16 vCPUs (Intel Xeon), summing to 54 s.", "BoltzTraP2, band interpolation and Boltzmann transport (8 atoms, 4 bands, 197 irreducible k-points): 6 s on 4 vCPUs (AMD EPYC).", "Together these used 16 vCPU-minutes."]}}